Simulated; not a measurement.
{"material": "Sn(100) on W-ended W₂B(001) (CuAl₂ structure)", "family": "metal films on borides", "design": {"metal": "Sn(100)", "substrate": "W2B(001):W"}, "interface": "Sn(100) on W-ended W₂B(001) (CuAl₂ structure)", "metal_structure": "β-tin", "model": "A clean film on a clean face, at 0 K. It is strained to a common cell with at least six of its atoms to a layer, and never to a smaller one or a multiple of that, even where the two lattices match, so it usually meets the face at many different sites. The work of adhesion is the work to part them, or twice the metal's surface energy if that is less. The contact angle follows from it by the Young–Dupré equation.", "method": "r²SCAN+rVV10 with PAW at 450 eV, in the DFT code. The learned potential PET-MAD searched for the face's reconstruction and the film's placing, and DFT relaxed the lowest that it found, with the ceramic's lower half held and the film's outer layers rigid. There is no dipole correction. Each material's crystal and surface energy, and an insulator's band edges, were calculated once beforehand, and aren't among this design's timed runs.", "check_against_measurements": {"summary": "The work of adhesion was compared with published wetting, mostly read at second hand (Samsonov 1973, Passerone 2006 and 2007, and others). Nearly all is of liquid drops, whose works were divided by 0.78, the median ratio of the liquids' measured tensions to the calculated surface energies. On 18 pairs, changes were 1.21 J/m² off, against 1.36 for predicting none. All 18 were calculated to wet fully, though 13 were measured at over 90°, perhaps on oxidised faces. Each value is then twice the metal's surface energy, whatever the substrate. With one disputed pair, Cu on TiB₂, the method is no better than predicting no change. The height is unchecked. Those pairs are all on TiB₂, ZrB₂ and HfB₂, so the other borides are unchecked, as are films of Sb, Bi and compounds.", "properties": {"work of adhesion": {"bar": "missed, with an error in a change of 1.21 J/m² where at most 0.45 was allowed, and 55% of signs right where 80% were needed", "least_change_taken_as_resolved": "1.3 J/m²"}}}, "warnings": ["This face's ending names its highest atoms, or an ionic crystal's highest cation, which needn't make up its whole outer plane."], "caution": "Some of these results are doubtful; see the notes after them.", "work_of_adhesion_J_per_m2": 1.19, "work_to_part_J_per_m2": 3.27, "work_to_part_before_sides_relax_J_per_m2": 3.51, "work_to_part_by_PET_MAD_J_per_m2": 2.9, "given_back_as_sides_relax_J_per_m2": {"film": 0.13, "ceramic": 0.11}, "contact_angle_degrees": 0, "metal_surface_energy_J_per_m2": 0.59, "ceramic_surface_energy_mean_of_both_faces_J_per_m2": 3.58, "first_layer_above_highest_ceramic_atom_angstrom": 2.23, "first_layer_to_nearest_ceramic_atom": {"Sn–W": {"least_angstrom": 2.68, "mean_angstrom": 2.75, "film_atoms": 10, "film_atoms_near_the_least": 10, "near_means_within_angstrom": 0.35}, "Sn–B": {"least_angstrom": 3.24, "mean_angstrom": 3.67, "film_atoms": 10, "film_atoms_near_the_least": 6, "near_means_within_angstrom": 0.35}}, "in_the_top_angstrom_of_a_cell_of_the_bare_face": "4 W and 1 B", "area_angstrom2": 92.4, "film_principal_strains": [0.0556, -0.0539], "angle_as_laid_between_film_shortest_in_plane_bond_and_face_shortest_repeat_degrees": 16.7, "k_mesh": [5, 2, 1], "crystals": ["W₂B is indexed in I4/mcm, with a = 5.551 Å, c = 4.748 Å, as DFT relaxed it. It started from the Crystallography Open Database's entry 1511333, which PET-MAD relaxed first."], "structure_relaxed_by_PET_MAD": {"cell_angstrom": [[5.551, 0.0, 0.0], [0.0, 16.652, 0.0], [0.0, 0.0, 30.096]], "elements": ["W", "W", "W", "W", "W", "W", "W", "W", "W", "W", "W", "W", "B", "B", "B", "B", "B", "B", "W", "W", "W", "W", "W", "W", "W", "W", "W", "W", "W", "W", "B", "B", "B", "B", "B", "B", "W", "W", "W", "W", "W", "W", "W", "W", "W", "W", "W", "W", "B", "B", "B", "B", "B", "B", "W", "W", "W", "W", "W", "W", "W", "W", "W", "W", "W", "W", "B", "B", "B", "B", "B", "B", "Sn", "Sn", "Sn", "Sn", "Sn", "Sn", "Sn", "Sn", "Sn", "Sn", "Sn", "Sn", "Sn", "Sn", "Sn", "Sn", "Sn", "Sn", "Sn", "Sn", "Sn", "Sn", "Sn", "Sn", "Sn", "Sn", "Sn", "Sn", "Sn", "Sn", "Sn", "Sn", "Sn", "Sn", "Sn", "Sn", "Sn", "Sn", "Sn", "Sn"], "positions_angstrom": [[4.592, 14.863, 13.366], [4.504, 3.733, 13.352], [4.561, 9.256, 13.281], [1.06, 12.919, 13.358], [0.96, 1.779, 13.364], [0.985, 7.394, 13.28], [1.794, 15.718, 13.284], [1.719, 4.593, 13.354], [1.816, 10.103, 13.366], [3.824, 12.064, 13.358], [3.765, 0.933, 13.28], [3.733, 6.54, 13.364], [2.812, 13.868, 12.192], [2.74, 2.782, 12.208], [2.774, 8.323, 12.085], [0.002, 16.649, 12.089], [-0.037, 5.542, 12.196], [0.036, 11.108, 12.206], [1.852, 12.041, 11.003], [1.849, 0.958, 10.975], [1.824, 6.472, 10.977], [3.706, 15.697, 10.978], [3.698, 4.61, 11.005], [3.726, 10.181, 10.982], [4.628, 12.934, 11.004], [4.598, 1.854, 10.979], [4.619, 7.369, 10.977], [0.951, 14.799, 10.98], [0.924, 3.715, 11.002], [0.925, 9.284, 10.976], [0.001, -0.0, 9.85], [-0.007, 5.538, 9.794], [0.007, 11.112, 9.787], [2.783, 13.864, 9.8], [2.768, 2.786, 9.791], [2.775, 8.325, 9.854], [4.608, 14.82, 8.586], [4.608, 3.718, 8.586], [4.608, 9.269, 8.586], [0.943, 12.934, 8.586], [0.943, 1.833, 8.586], [0.943, 7.384, 8.586], [1.833, 15.71, 8.586], [1.833, 4.608, 8.586], [1.833, 10.159, 8.586], [3.718, 12.044, 8.586], [3.718, 0.943, 8.586], [3.718, 6.494, 8.586], [2.775, 13.877, 7.439], [2.775, 2.775, 7.439], [2.775, 8.326, 7.439], [0.0, 0.0, 7.448], [0.0, 5.551, 7.448], [0.0, 11.102, 7.448], [1.818, 12.063, 6.24], [1.818, 0.961, 6.24], [1.818, 6.512, 6.24], [3.733, 15.691, 6.24], [3.733, 4.589, 6.24], [3.733, 10.14, 6.24], [4.59, 12.92, 6.24], [4.59, 1.819, 6.24], [4.59, 7.369, 6.24], [0.961, 14.834, 6.24], [0.961, 3.732, 6.24], [0.961, 9.283, 6.24], [0.0, 16.652, 5.51], [0.0, 5.55, 5.51], [0.0, 11.101, 5.51], [2.776, 13.877, 5.5], [2.776, 2.775, 5.5], [2.776, 8.326, 5.5], [2.93, 1.908, 15.658], [3.156, 4.955, 15.74], [2.773, 8.31, 15.402], [2.402, 11.664, 15.749], [2.612, 14.696, 15.635], [0.379, 3.34, 15.741], [0.159, 6.382, 15.646], [-0.161, 10.236, 15.647], [-0.374, 13.281, 15.75], [-0.0, 16.643, 15.401], [0.027, 0.114, 18.408], [0.146, 3.448, 18.705], [0.053, 6.826, 18.626], [-0.084, 10.124, 18.638], [-0.103, 13.513, 18.706], [2.823, 1.456, 18.626], [2.922, 4.838, 18.701], [2.806, 8.175, 18.414], [2.675, 11.431, 18.701], [2.684, 14.816, 18.632], [2.776, 2.037, 21.662], [2.776, 5.368, 21.662], [2.776, 8.698, 21.662], [2.776, 12.029, 21.662], [2.776, 15.359, 21.662], [0.001, 2.87, 21.662], [0.001, 6.2, 21.662], [0.001, 9.531, 21.662], [0.001, 12.862, 21.662], [0.001, 16.192, 21.662], [0.001, 0.372, 24.596], [0.001, 3.703, 24.596], [0.001, 7.033, 24.596], [0.001, 10.364, 24.596], [0.001, 13.694, 24.596], [2.776, 1.205, 24.596], [2.776, 4.535, 24.596], [2.776, 7.866, 24.596], [2.776, 11.196, 24.596], [2.776, 14.527, 24.596]]}, "structure_relaxed_by_DFT": {"cell_angstrom": [[5.551, 0.0, 0.0], [0.0, 16.652, 0.0], [0.0, 0.0, 30.096]], "elements": ["W", "W", "W", "W", "W", "W", "W", "W", "W", "W", "W", "W", "B", "B", "B", "B", "B", "B", "W", "W", "W", "W", "W", "W", "W", "W", "W", "W", "W", "W", "B", "B", "B", "B", "B", "B", "W", "W", "W", "W", "W", "W", "W", "W", "W", "W", "W", "W", "B", "B", "B", "B", "B", "B", "W", "W", "W", "W", "W", "W", "W", "W", "W", "W", "W", "W", "B", "B", "B", "B", "B", "B", "Sn", "Sn", "Sn", "Sn", "Sn", "Sn", "Sn", "Sn", "Sn", "Sn", "Sn", "Sn", "Sn", "Sn", "Sn", "Sn", "Sn", "Sn", "Sn", "Sn", "Sn", "Sn", "Sn", "Sn", "Sn", "Sn", "Sn", "Sn", "Sn", "Sn", "Sn", "Sn", "Sn", "Sn", "Sn", "Sn", "Sn", "Sn", "Sn", "Sn"], "positions_angstrom": [[4.589, 14.878, 13.348], [4.552, 3.717, 13.333], [4.554, 9.247, 13.26], [1.004, 12.927, 13.338], [0.967, 1.764, 13.344], [0.99, 7.398, 13.259], [1.788, 15.727, 13.26], [1.775, 4.61, 13.331], [1.818, 10.09, 13.348], [3.774, 12.057, 13.34], [3.768, 0.929, 13.258], [3.74, 6.558, 13.343], [2.795, 13.868, 12.247], [2.755, 2.788, 12.252], [2.774, 8.324, 12.081], [0.002, 16.652, 12.087], [-0.021, 5.538, 12.247], [0.019, 11.109, 12.261], [1.825, 12.041, 10.994], [1.845, 0.976, 10.968], [1.817, 6.48, 10.966], [3.71, 15.677, 10.969], [3.725, 4.607, 10.992], [3.735, 10.173, 10.969], [4.603, 12.933, 10.995], [4.593, 1.846, 10.966], [4.619, 7.35, 10.968], [0.959, 14.806, 10.968], [0.951, 3.716, 10.991], [0.931, 9.302, 10.969], [0.001, 0.0, 9.833], [-0.002, 5.533, 9.774], [0.002, 11.118, 9.773], [2.778, 13.859, 9.779], [2.775, 2.792, 9.774], [2.775, 8.327, 9.836], [4.608, 14.82, 8.586], [4.608, 3.718, 8.586], [4.608, 9.269, 8.586], [0.943, 12.934, 8.586], [0.943, 1.833, 8.586], [0.943, 7.384, 8.586], [1.833, 15.71, 8.586], [1.833, 4.608, 8.586], [1.833, 10.159, 8.586], [3.718, 12.044, 8.586], [3.718, 0.943, 8.586], [3.718, 6.494, 8.586], [2.775, 13.877, 7.439], [2.775, 2.775, 7.439], [2.775, 8.326, 7.439], [0.0, 0.0, 7.448], [0.0, 5.551, 7.448], [0.0, 11.102, 7.448], [1.818, 12.063, 6.24], [1.818, 0.961, 6.24], [1.818, 6.512, 6.24], [3.733, 15.691, 6.24], [3.733, 4.589, 6.24], [3.733, 10.14, 6.24], [4.59, 12.92, 6.24], [4.59, 1.819, 6.24], [4.59, 7.369, 6.24], [0.961, 14.834, 6.24], [0.961, 3.732, 6.24], [0.961, 9.283, 6.24], [0.0, 16.652, 5.51], [0.0, 5.55, 5.51], [0.0, 11.101, 5.51], [2.776, 13.877, 5.5], [2.776, 2.775, 5.5], [2.776, 8.326, 5.5], [2.981, 2.005, 15.597], [3.172, 5.007, 15.703], [2.776, 8.317, 15.338], [2.391, 11.62, 15.712], [2.576, 14.604, 15.563], [0.397, 3.298, 15.703], [0.206, 6.295, 15.588], [-0.199, 10.342, 15.572], [-0.383, 13.331, 15.712], [0.003, 16.647, 15.331], [0.016, 0.155, 18.294], [0.138, 3.502, 18.582], [0.037, 6.908, 18.508], [-0.091, 10.153, 18.527], [-0.103, 13.565, 18.586], [2.809, 1.373, 18.511], [2.914, 4.781, 18.581], [2.794, 8.133, 18.303], [2.677, 11.374, 18.585], [2.679, 14.784, 18.522], [2.771, 2.055, 21.47], [2.771, 5.385, 21.47], [2.771, 8.716, 21.47], [2.771, 12.046, 21.47], [2.771, 15.377, 21.47], [-0.004, 2.887, 21.47], [-0.004, 6.218, 21.47], [-0.004, 9.548, 21.47], [-0.004, 12.879, 21.47], [-0.004, 16.209, 21.47], [-0.004, 0.389, 24.404], [-0.004, 3.72, 24.404], [-0.004, 7.05, 24.404], [-0.004, 10.381, 24.404], [-0.004, 13.711, 24.404], [2.771, 1.222, 24.404], [2.771, 4.553, 24.404], [2.771, 7.883, 24.404], [2.771, 11.214, 24.404], [2.771, 14.544, 24.404]]}, "work_of_adhesion_is_capped": "The calculated work to part is larger than the metal's own work of cohesion, so the work of adhesion is the latter. The work to part is the interface's, and a margin of under about 0.1 J/m² doesn't settle which would break first.", "notes_on_the_results": {"warnings": ["The first layer's atoms have moved sideways against one another by 0.6 Å in rms, so that layer has turned or rearranged under the rest of the film, and the results are for that structure. In PET-MAD this placing takes 2.90 J/m² to part, against a median of 2.90 for all 16."]}, "run_times": ["search of a film's placings with PET-MAD (112 atoms): 99 s on 16 vCPUs (AMD EPYC).", "r²SCAN+rVV10 relaxation of a slab, 5 runs (40 to 112 atoms): 39 to 603 s each on 16 vCPUs (AMD EPYC, Intel Xeon)."]}